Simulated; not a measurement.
{"formula": "C7H8MnO7", "space_group": "P3_221", "property": "Bader charges", "method": {"name": "r²SCAN+rVV10, with Bader's analysis of the density", "program": "our DFT code", "known_error": "In our tests on over 100 crystals, our DFT code's and VASP's mean charges of an element differed by 0.01 e in the median, and by about 0.3 e at most, in perchlorates, where our DFT code's match a calculation with all the electrons."}, "notes": ["Sites are numbered by element in the order of the structure's list, and are given only where an element's atoms differ by 0.05 e or more.", "A Bader charge is not an oxidation state: in a salt it's usually smaller, and in an alloy it also counts how the atoms share the space.", "Our own script averages the atoms' charges, and gives any maximum of the density on a bond between two like atoms of a non-metal or metalloid to those atoms.", "The remaining notes are on the crystal's structure and ground state.", "Without a U, the gap in r²SCAN+rVV10 of a compound with moments on an open d shell can be several times too narrow.", "r²SCAN+rVV10 can choose the wrong magnetic order, or give one to a crystal that really has none."], "structure": {"cell": {"a": 9.017, "c": 10.733}, "sites": [["Mn", "3a", 0.0305, 0, "2/3"], ["H", "6c", 0.0734, 0.4736, 0.6394], ["H", "6c", 0.128, 0.7492, 0.5506], ["H", "6c", 0.1835, 0.7967, 0.3609], ["H", "6c", 0.3024, 0.736, 0.4178], ["C", "3b", 0.2587, 0, "1/6"], ["C", "3b", 0.4221, 0, "1/6"], ["C", "3b", 0.7297, 0, "1/6"], ["C", "6c", 0.0411, 0.5185, 0.7233], ["C", "6c", 0.0448, 0.6741, 0.725], ["O", "3b", 0.8765, 0, "1/6"], ["O", "6c", 0.0551, 0.2196, 0.9295], ["O", "6c", 0.088, 0.7837, 0.6274], ["O", "6c", 0.1869, 0.7158, 0.421]], "relaxed_in": "r²SCAN+rVV10", "starting_structure": "a measured one from the Crystallography Open Database"}, "values": {"mean_charges_e": {"Mn": 1.59, "H": 0.49, "C": 0.47, "O": -1.26}, "charges_of_unlike_sites_e": {"H1": 0.07, "H2": 0.67, "H3": 0.64, "H4": 0.59, "C1": 1.67, "C2": -0.02, "C3": 0.68, "C4": -0.04, "C5": 0.53, "O1": -1.29, "O2": -1.29, "O3": -1.26, "O4": -1.21}, "mean_basin_volumes_Å3": {"Mn": 10.1, "H": 3.5, "C": 9.6, "O": 16.9}}, "ground_state": {"method": "r²SCAN+rVV10", "program": "our DFT code", "energy_above_hull_meV_per_atom": 163, "magnetic_order": "antiferromagnetic"}, "notes_on_the_results": {"notes": ["The basins leave out 11% of the cell, where the density is under 0.001 electrons per bohr³."]}, "run_times": {"this_property": ["Our DFT code, r²SCAN+rVV10 single point with Bader charges (138 atoms, 32 k-points, spin-polarised): 4.6 min on 16 vCPUs (AMD EPYC)."]}}